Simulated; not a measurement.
{"formula": "La3PdO6", "space_group": "R-3", "property": "electric field gradients and quadrupole couplings", "method": {"name": "r²SCAN", "program": "dft", "known_error": "In our tests on 74 crystals, none a known magnet or with a U, 83 quadrupole couplings lay typically 10% from the measured ones, but small ones can be far off, and in four salts with nearly degenerate d orbitals Fe's Mössbauer splittings were mostly 1.6 to 3 times too large."}, "notes": ["The gradients are for atoms at rest. Vzz is the tensor's principal value of largest size. A coupling is the size of eQVzz/h, for the isotope's tabulated quadrupole moment Q (Stone, IAEA, INDC(NDS)-0833, 2021). A site's number counts its element's sites in the structure's order.", "The gradients are those of the magnetic state, whose order, uneven filling of the orbitals or slight distortion can give a site a gradient or an asymmetry that the structure's symmetry forbids. Where it makes a site's atoms differ, the largest is given. An NQR line leaves out the hyperfine field of that order, which would split it.", "The remaining notes are on the crystal's structure and ground state.", "r²SCAN can choose the wrong magnetic order, or give one to a crystal that really has none."], "caution": "Some of these results are doubtful; see the notes after them.", "structure": {"cell": {"a": 10.323, "c": 10.087}, "sites": [["La", "18f", 0.0501, 0.2682, 0.168], ["Pd", "3a", 0, 0, 0], ["Pd", "3b", 0, 0, 0.5], ["O", "18f", 0.0341, 0.2124, 0.9039], ["O", "18f", 0.0437, 0.1917, 0.3971]], "relaxed_in": "r²SCAN", "starting_structure": "a calculated one from the Alexandria database"}, "values": {"sites": {"La": {"Vzz_1e21_V_per_m2": -7.83, "asymmetry": 0.9, "Vzz_axis": "at 27° to its shortest bond (to O)", "isotope": "139La", "quadrupole_coupling_size_MHz": 39.0, "highest_NQR_line_MHz": 7.64}, "Pd1": {"Vzz_1e21_V_per_m2": null}, "Pd2": {"Vzz_1e21_V_per_m2": null}, "O1": {"Vzz_1e21_V_per_m2": 5.48, "asymmetry": 0.44, "isotope": "17O", "quadrupole_coupling_size_MHz": 3.39, "highest_NQR_line_MHz": 0.984}, "O2": {"Vzz_1e21_V_per_m2": 11.4, "asymmetry": 0.06, "isotope": "17O", "quadrupole_coupling_size_MHz": 7.06, "highest_NQR_line_MHz": 2.12}}}, "ground_state": {"method": "r²SCAN", "program": "dft", "energy_above_hull_meV_per_atom": 93, "magnetic_order": "antiferromagnetic"}, "notes_on_the_results": {"notes": ["In 10²¹ V/m², Vzz comes out as +0.57 (asymmetry 0.00) at Pd1 and −2.93 (asymmetry 0.00) at Pd2. That isn't given as a value, since it's what is left of large parts that cancel, on which our codes have disagreed.", "Where the asymmetry is near 1, Vzz's sign and axis say little.", "The remaining notes are on the crystal's structure and ground state.", "Without a U, the gap in r²SCAN of a compound with moments on an open d shell can be several times too narrow."]}, "run_times": {"this_property": ["r²SCAN single point with electric field gradients (40 atoms, 81 k-points, spin-polarised): 31 s on 16 vCPUs (AMD EPYC)."]}}